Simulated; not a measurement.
{"defect": "interstitial Na", "place": "1.1 Å into the amorphous SiO₂ from interface 2, strained Si₀.₇₅Ge₀.₂₅(001) under SiO₂", "stack": "SiO₂ on strained Si₀.₇₅Ge₀.₂₅(001)", "series": ["an interstitial at one place by the interface (at atom O205) in a stack of SiO₂ on strained Si₀.₇₅Ge₀.₂₅(001), by its element", "interstitial Na in a stack of SiO₂ on strained Si₀.₇₅Ge₀.₂₅(001), by its depth at interface 2, strained Si₀.₇₅Ge₀.₂₅(001) under SiO₂"], "model": "The clean cell has 208 atoms and is 10.9 × 10.9 Å in the plane. It repeats 18 Å of Si₀.₇₅Ge₀.₂₅ and 12 Å of amorphous SiO₂, with no vacuum. In the plane the Si₀.₇₅Ge₀.₂₅ has r²SCAN's lattice constant of Si (a = 5.444 Å). The alloy is ordered, but its atoms that bond to the film's anions are all Si, and so are those that bear H. Its band edges are those of a 16-atom cell of another order, which in r²SCAN lay within 0.06 eV (about 10% of the gap) of the mean of six random 64-atom ones. The film is one small, fully bonded network of about 2.2 g/cm³, which stands in for the glass. The channel's atoms with one, two and three bonds to O number 2, 5 and 2 at interface 1, and 2, 5 and 0 at interface 2. The cell has the bonds of a model of SiO₂ on Si(001). That is one of 48 networks that were annealed by switching bonds under a model of springs, with six H atoms on chosen sorts of site. The learned potential PET-MAD relaxed the lowest, and r²SCAN chose among eight for a low energy, a clean gap, a small field in the channel and a usual density. The cell was aged until 47 anneals and pushes with PET-MAD proposed nothing that r²SCAN put 0.01 eV lower. r²SCAN then relaxed its atoms and its period. A real interface has many local structures, and this is only one. The disorder of so small a cell leaves a built-in field of about 0.5 V/nm in the film, in HSE06, which shifts its levels with depth. The alloy's order has two planes of pure Si and two of half Ge in turn, which a trend with depth will follow. The three planes beside interface 2 have no Ge.", "method": "Plane-wave PAW DFT in our DFT code, with waves that fade out about a cutoff of 510 eV and end at 561, the one k-point (¼, ¼, ¼) and 0.01 eV of Gaussian smearing. The meta-GGA r²SCAN and the screened hybrid HSE06 each relaxed all the atoms, at a fixed lattice. The learned potential PET-MAD, which knows no charge, relaxed 94 starts near this site and proposed 22 forms. Rough neutral single points, and then the relaxed states' orbitals, suggested which charges could be stable with the Fermi level between about -1.6 and 2.5 eV on HSE06's scale below. No charge past ±4 was tried, nor past ±2 in a cell that differs from the clean one only by an O atom or an added H. r²SCAN relaxed the likeliest forms, and some that were built by rule, with the charge +1, 0 or −1. In each charge that it held, it also relaxed any new form among the lowest two that another learned potential found from those forms and 32 or more distortions. That search had two rounds, whose starts and forms are counted together, repeats included. The second had more and other distortions, and handed up to twice as many forms to r²SCAN. At the last, a lower form also counted if its spin lay on atoms further out, of any element, that the defect's own rebonding had left short of a bond. At the last, one or more charges were also relaxed from the next charge's atoms. HSE06 relaxed the lowest of them and further starts, with the charge +1, 0 or −1. Each charge's lowest state was then solved again, in every functional, with a free spin and a search for lower electronic states. A charge counts only if it stays at the defect. Its periodic images are removed by this study's own solution of Komsa and Pasquarello's model, with a Gaussian charge and a fitted dipole between layers of calculated permittivity, lined up at the far atoms. As a check, HSE06 relaxed each state again in a cell of twice the area, without that search. A layer's band edges are calculated apart, in the same functional on a k-mesh, and lined up by the potential at its inner atoms. They are the bulk material's, and lack a thin layer's confinement, though a monolayer's are those of the lone sheet. A crystal's have r²SCAN's shift from spin–orbit coupling, which nothing else has, and a glass's lie in the tails of its bands. No energy has vibrations or temperature.", "known_errors": "Against 10 measured levels of dangling bonds at Si and SiC under SiO₂, HSE06 was 0.58 eV off on average (28% of the gap). That failed our check, as it did no better between like cases than predicting no change. On Si its +1/0 levels were on average 0.31 eV too low (28%), and its 0/−1 levels 0.13 eV too high (12%). On SiC those of a C adatom over a second-layer C, which may not be the measured centre, were 2.01 eV too high (62%). Against 46 measured levels of main-group defects in bulk crystals, placed in the middle of such stacks' channels, HSE06 gave a value for 43, and was 0.13 eV off on average (7% of the gap). That missed our marks, but beat predicting no change between like cases. Against 24 measured levels of transition metals placed likewise, HSE06 was 0.18 eV off on average (13% of the gap). That passed our check. Against 9 measured levels in insulators, which are less surely assigned, HSE06 gave a value for 7, and was 0.54 eV off on average (8% of the insulator's calculated gap), mostly too low. That missed our marks, but beat predicting no change between like cases. Against 36 measured valence offsets at insulators, HSE06 was 0.73 eV off on average (36% of their size), mostly too low. That missed our marks, but beat predicting no change between like cases. HSE06's isotropic hyperfine couplings were a median of 22% from 9 measured ones. That missed our marks, but beat predicting no change between like cases. A 4×4 k-mesh moved r²SCAN's formation energies of seven defects by up to 0.03 eV (about 1%) in a stack on Si that is 12 Å wide, and a Si vacancy's by 0.18 eV (about 5%) in one of 11 Å. The search for forms had one round unless the method says two, and it can miss a lower one, above all in a glass. After one round, a harder search put some charge over 0.1 eV lower in r²SCAN in 18 of 70 random defects, by 0.55 eV on average (19% of those formation energies) and up to 1.3. After two, a third round did so in 8 of 50 others, by 0.47 eV on average (23% of those formation energies) and up to 1.0. A state with fewer than two unpaired electrons had our DFT code's light search for lower electronic states, and its standard one lowered none of 180 such states. In 139 defects, VASP's r²SCAN levels on the same structures differed by 0.02 eV on average (0.8% of the first layer's HSE06 gap).", "notes": ["In HSE06's charge 0 and −1 the defect's rebonding has left Si7 short of a bond, about 6 Å away and 0.8 Å into the Si₀.₇₅Ge₀.₂₅ from interface 2, strained Si₀.₇₅Ge₀.₂₅(001) under SiO₂. A carrier on such an atom counts as staying at the defect, but the place given and the model of the images don't follow it there. ", "The defect may have further levels in its own layer's wider gap, since a charge whose orbital lies in the bands of Si₀.₇₅Ge₀.₂₅ can't be kept on it here.", "At a level outside the gap of Si₀.₇₅Ge₀.₂₅, one of the two charges would in time give its carrier to those bands. It stays at the defect here, since this thin cell's gap is wider or its own atoms hold it."], "conventions": "Edges, levels and orbitals count from each functional's own valence edge of Si₀.₇₅Ge₀.₂₅, where that layer comes nearest to the defect. A formation energy has the Fermi level there, and exchanges atoms with bcc Na. A solid element has its r²SCAN structure, a dense k-mesh, and no spin unless it's Cr, Mn, Fe, Co or Ni. A hybrid's energy for a metal is a doubtful zero, as the program often warned there of an unstable state, and its search lowered Co and Ni by 0.1 to 0.3 eV an atom. Atoms keep their numbers in the clean stack. The near atoms' places count from the defect's centre, with z across the layers. Each is at its periodic image nearest that, so a bond may cross the cell's edge. An IAO charge is an atom's charge in our DFT code's intrinsic atomic orbitals. A distortion includes any shift of whole layers against each other, which so small a cell can exaggerate.", "band_edges_eV": {"HSE06": {"Si₀.₇₅Ge₀.₂₅": {"valence": 0.0, "conduction": 0.91}, "amorphous SiO₂": {"valence": -4.32, "conduction": 3.15}}, "HISS": {"Si₀.₇₅Ge₀.₂₅": {"valence": 0.0, "conduction": 1.17}, "amorphous SiO₂": {"valence": -4.84, "conduction": 3.71}}, "TASK": {"Si₀.₇₅Ge₀.₂₅": {"valence": 0.0, "conduction": 0.84}, "amorphous SiO₂": {"valence": -4.07, "conduction": 4.43}}, "r²SCAN": {"Si₀.₇₅Ge₀.₂₅": {"valence": 0.0, "conduction": 0.57}, "amorphous SiO₂": {"valence": -3.7, "conduction": 2.66}}, "G₀W₀ from HSE06, in the bulk crystal, on HSE06's scale, with no like correction to the defect's levels": {"known_error": "G₀W₀'s edges aren't shown to be better than the hybrids'. It has no vertex terms or vibrations, its gap of Si is 1.41 eV, or 26% over the 1.12 measured at room temperature, and a start from r²SCAN made seven crystals' gaps 6 to 15% narrower.", "Si₀.₇₅Ge₀.₂₅": {"valence": -0.55, "conduction": 0.63}}}, "lowest held charges as the Fermi level rises through the gap of Si₀.₇₅Ge₀.₂₅": {"HSE06": ["+1"], "HISS": ["+1"], "TASK": ["+1"], "r²SCAN": ["+1"]}, "charge_transition_levels": [{"charges": "+1/0", "eV": {"HSE06": 3.1, "HISS": 3.47, "TASK": 3.06, "r²SCAN": 2.77}, "against Si₀.₇₅Ge₀.₂₅": {"over the conduction edge": ["HSE06", "HISS", "TASK", "r²SCAN"]}, "in_HSE06": {"both_charges_can_be_the_lowest": false, "mass_weighted_distortion_angstrom_root_u": 11.8, "note": "The two charges differ in their bonds, so the distortion and any relaxation energy include that rebonding, which may have a barrier.", "from the edges of Si₀.₇₅Ge₀.₂₅, eV": {"over_valence": 3.1, "under_conduction": -2.19}, "from the edges of amorphous SiO₂, eV": {"over_valence": 7.42, "under_conduction": 0.05}, "eV in a cell of twice the area": 3.17}}, {"charges": "+1/−1", "eV": {"HSE06": 2.09, "HISS": 2.44, "TASK": 2.17, "r²SCAN": 1.82}, "against Si₀.₇₅Ge₀.₂₅": {"over the conduction edge": ["HSE06", "HISS", "TASK", "r²SCAN"]}, "in_HSE06": {"both_charges_can_be_the_lowest": true, "mass_weighted_distortion_angstrom_root_u": 12.9, "note": "The two charges differ in their bonds, so the distortion and any relaxation energy include that rebonding, which may have a barrier.", "from the edges of Si₀.₇₅Ge₀.₂₅, eV": {"over_valence": 2.09, "under_conduction": -1.18}, "from the edges of amorphous SiO₂, eV": {"over_valence": 6.41, "under_conduction": 1.06}, "eV in a cell of twice the area": 2.15}}, {"charges": "0/−1", "eV": {"HSE06": 1.08, "HISS": 1.41, "TASK": 1.28, "r²SCAN": 0.88}, "against Si₀.₇₅Ge₀.₂₅": {"over the conduction edge": ["HSE06", "HISS", "TASK", "r²SCAN"]}, "in_HSE06": {"both_charges_can_be_the_lowest": false, "mass_weighted_distortion_angstrom_root_u": 2.8, "from the edges of Si₀.₇₅Ge₀.₂₅, eV": {"over_valence": 1.08, "under_conduction": -0.16}, "from the edges of amorphous SiO₂, eV": {"over_valence": 5.4, "under_conduction": 2.07}, "at the fixed atoms of charge −1": {"vertical_level_eV": 0.08, "relaxation_energy_eV": 1.0}, "eV in a cell of twice the area": 1.14}}], "U = E(q+1) + E(q−1) − 2E(q), in eV, by q": {"0": {"HSE06": -2.02, "HISS": -2.06, "TASK": -1.77, "r²SCAN": -1.88}}, "charge_states": [{"charge": "+1", "formation_energy_eV": {"HSE06": -1.1, "HISS": -1.35, "r²SCAN": -1.07}, "in_HSE06": {"net_spin_moment_mu_B": 0, "atoms": [{"atom": "Na209", "bonds_angstrom": {"O161": 2.398, "O154": 2.413, "O178": 2.449, "O199": 2.458, "O202": 2.493}, "iao_charge": 0.85}], "new_bonds_angstrom": {"O154–Na209": 2.41, "O161–Na209": 2.4, "O178–Na209": 2.45, "O199–Na209": 2.46, "O202–Na209": 2.49}, "largest_move_of_a_host_atom_angstrom": {"within 5 Å": 0.38, "beyond": 0.23}, "included_correction_for_periodic_images_eV": 0.13, "near_atoms_angstrom": {"Na209": [0.51, 1.01, -0.72], "O154": [-1.41, 1.19, 0.72], "O199": [-1.52, -0.16, -1.43], "O205": [0.72, -1.78, 1.29], "O161": [2.41, 0.08, 0.43], "Si129": [-2.48, 0.64, -0.36], "O151": [0.56, -1.76, -1.91], "Si4": [1.85, -0.69, 1.81], "Si112": [-0.61, -0.85, -2.6], "Si1": [-0.79, 2.2, 1.9], "H113": [0.05, 0.29, -3.27], "Si10": [0.72, 0.91, 3.16], "Si3": [-0.43, -2.9, 1.74], "H111": [-0.13, 3.23, 1.1], "O185": [-3.49, -0.37, 0.37], "O202": [2.7, 2.14, -1.12], "O178": [0.52, 3.33, -1.51], "Si120": [3.55, 0.95, -0.36]}}, "change of HSE06's formation energy in a cell of twice the area, eV": -0.01}, {"charge": "0", "formation_energy_eV": {"HSE06": 2.0, "HISS": 2.12, "r²SCAN": 1.7}, "in_HSE06": {"net_spin_moment_mu_B": 1, "atoms": [{"atom": "Na209", "bonds_angstrom": {"O199": 2.262, "O205": 2.356, "O161": 2.472, "O154": 2.485, "O151": 2.607}, "iao_charge": 0.82}, {"atom": "Si129", "bonds_angstrom": {"O185": 1.617, "O189": 1.651, "O199": 1.679}, "bond_angles_degrees": [108.4, 109.1, 113.5], "iao_charge": 1.37, "iao_charge_in_the_clean_stack": 1.83}, {"atom": "Si7", "bonds_angstrom": {"H110": 1.494, "Si15": 2.362, "Si16": 2.379}, "bond_angles_degrees": [100.8, 105.0, 108.9], "iao_charge": -0.12, "iao_charge_in_the_clean_stack": 0.1}, {"atom": "Si8", "bonds_angstrom": {"O185": 1.678, "O154": 1.714, "Si14": 2.348, "Si11": 2.356}, "bond_angles_degrees": [92.4, 95.8, 105.7, 108.0, 118.1, 128.7], "iao_charge": 0.91, "iao_charge_in_the_clean_stack": 0.59}, {"atom": "O154", "bonds_angstrom": {"Si1": 1.647, "Si8": 1.714, "Na209": 2.485}, "bond_angles_degrees": [88.1, 121.0, 147.4], "iao_charge": -0.95, "iao_charge_in_the_clean_stack": -0.92}], "new_bonds_angstrom": {"Si8–O154": 1.71, "O151–Na209": 2.61, "O154–Na209": 2.49, "O161–Na209": 2.47, "O199–Na209": 2.26, "O205–Na209": 2.36}, "broken_bonds_angstrom": {"Si7–Si8": 3.03, "Si129–O154": 3.02}, "largest_move_of_a_host_atom_angstrom": {"within 5 Å": 1.15, "beyond": 0.33}, "hirshfeld_spins": {"Si129": 0.65}, "hyperfine_couplings_MHz": [{"atom": "Si129", "isotope": "Si-29", "isotropic": -1164.9, "principal_values": [-1280.2, -1107.5, -1107.1]}, {"atom": "O185", "isotope": "O-17", "isotropic": -97.9, "principal_values": [-112.1, -91.5, -90.1]}, {"atom": "O199", "isotope": "O-17", "isotropic": -68.4, "principal_values": [-90.0, -58.1, -57.1]}, {"atom": "O189", "isotope": "O-17", "isotropic": -48.5, "principal_values": [-74.8, -35.9, -34.9]}], "included_correction_for_periodic_images_eV": -0.02, "near_atoms_angstrom": {"Na209": [0.0, 0.0, 0.0], "O199": [-1.59, -0.17, -1.6], "O205": [0.74, -1.79, 1.35], "O161": [2.42, 0.02, 0.52], "O154": [-1.86, 0.7, 1.49], "O151": [0.54, -1.67, -1.93], "H111": [-0.38, 2.48, 0.75], "Si4": [1.95, -0.76, 1.93], "Si112": [-0.61, -0.83, -2.74], "Si1": [-0.89, 1.93, 2.03], "Si129": [-3.16, 0.25, -1.2], "Si10": [0.79, 0.84, 3.25], "Si3": [-0.4, -2.93, 1.81], "O202": [2.59, 2.15, -1.01], "H113": [0.01, 0.25, -3.51], "O185": [-3.56, -0.48, 0.19], "Si120": [3.46, 0.96, -0.32], "Si8": [-3.17, -0.35, 1.82], "O189": [-3.26, 1.9, -1.13], "Si11": [-1.95, -1.84, 3.17], "Si15": [3.62, -1.91, 3.1], "Si14": [-4.62, 0.87, 3.21], "H110": [5.13, -2.87, 0.56], "Si7": [-5.3, -2.5, 1.93], "Si16": [-4.68, -4.48, 3.1]}}, "change of HSE06's formation energy in a cell of twice the area, eV": 0.06, "higher_forms_without_the_electronic_search": {"HSE06": [{"eV_higher": 0.22, "net_spin_moment_mu_B": 1, "new_bonds_angstrom": {"Si8–O154": 1.65, "H111–Na209": 2.19, "O154–Na209": 2.47, "O178–Na209": 2.35, "O189–Na209": 2.29, "O199–Na209": 2.22}, "broken_bonds_angstrom": {"Si7–Si8": 3.82, "Si129–O154": 3.36}}]}}, {"charge": "−1", "formation_energy_eV": {"HSE06": 3.08, "HISS": 3.53, "r²SCAN": 2.58}, "in_HSE06": {"net_spin_moment_mu_B": 0, "atoms": [{"atom": "Na209", "bonds_angstrom": {"O199": 2.193, "O205": 2.4, "O154": 2.409, "O161": 2.559, "O151": 2.667}, "iao_charge": 0.81}, {"atom": "Si7", "bonds_angstrom": {"H110": 1.493, "Si15": 2.354, "Si16": 2.37}, "bond_angles_degrees": [101.8, 105.2, 108.7], "iao_charge": -0.14, "iao_charge_in_the_clean_stack": 0.1}, {"atom": "Si8", "bonds_angstrom": {"O185": 1.621, "O154": 1.682, "Si14": 2.361, "Si11": 2.369}, "bond_angles_degrees": [96.2, 98.7, 104.9, 106.5, 119.1, 126.4], "iao_charge": 0.98, "iao_charge_in_the_clean_stack": 0.59}, {"atom": "Si129", "bonds_angstrom": {"O185": 1.715, "O189": 1.765, "O199": 1.81}, "bond_angles_degrees": [97.6, 98.1, 101.7], "iao_charge": 0.84, "iao_charge_in_the_clean_stack": 1.83}, {"atom": "O154", "bonds_angstrom": {"Si1": 1.636, "Si8": 1.682, "Na209": 2.409}, "bond_angles_degrees": [92.4, 116.0, 150.1], "iao_charge": -0.94, "iao_charge_in_the_clean_stack": -0.92}], "new_bonds_angstrom": {"Si8–O154": 1.68, "O151–Na209": 2.67, "O154–Na209": 2.41, "O161–Na209": 2.56, "O199–Na209": 2.19, "O205–Na209": 2.4}, "broken_bonds_angstrom": {"Si7–Si8": 3.17, "Si129–O154": 3.39}, "largest_move_of_a_host_atom_angstrom": {"within 5 Å": 1.46, "beyond": 0.39}, "included_correction_for_periodic_images_eV": 0.05, "near_atoms_angstrom": {"Na209": [-0.12, 0.03, -0.03], "O199": [-1.59, -0.21, -1.63], "O205": [0.71, -1.75, 1.36], "O161": [2.38, 0.08, 0.54], "O154": [-1.79, 0.78, 1.53], "O151": [0.56, -1.71, -1.94], "H111": [-0.34, 2.59, 0.8], "Si4": [1.92, -0.72, 1.93], "Si112": [-0.63, -0.86, -2.74], "Si1": [-0.86, 2.01, 2.05], "Si3": [-0.42, -2.9, 1.81], "Si10": [0.79, 0.88, 3.27], "O185": [-3.51, -0.47, 0.2], "O202": [2.61, 2.17, -1.02], "H113": [0.02, 0.17, -3.56], "Si8": [-3.11, -0.25, 1.75], "Si120": [3.45, 0.97, -0.31], "Si129": [-3.36, 0.12, -1.41], "O189": [-3.23, 1.86, -1.14], "Si11": [-1.98, -1.8, 3.15], "Si15": [3.59, -1.89, 3.09], "Si14": [-4.61, 0.88, 3.18], "H110": [5.11, -2.87, 0.58], "Si7": [-5.33, -2.5, 1.96], "Si16": [-4.7, -4.47, 3.11]}}, "change of HSE06's formation energy in a cell of twice the area, eV": 0.12}], "agreement_of_the_functionals": {"formation_energies_of_one_sign": "3 of 3"}, "run_times": ["r²SCAN relaxation in our DFT code (208 atoms): 37 s on 16 vCPUs (AMD EPYC).", "search of the defect's forms with the learned potential PET-MAD, 2 runs (209 atoms): 509 to 664 s each on 16 vCPUs (AMD EPYC).", "r²SCAN single point with a search for lower states in our DFT code (208 atoms): 97 s on 16 vCPUs (AMD EPYC).", "r²SCAN rough single points on the proposed forms in our DFT code, 3 runs (209 atoms): 91 to 95 s each on 16 vCPUs (AMD EPYC 9755, Intel Xeon 6975P-C).", "r²SCAN relaxation in our DFT code, 15 runs (208 to 209 atoms): 11 to 24 s each on one H100.", "relaxations with a learned potential, and not DFT, 4 runs (209 atoms): 11 to 17 s each on one shared H100.", "r²SCAN single point with a search for lower states in our DFT code, 3 runs (209 atoms): 10 to 13 s each on one H100.", "HSE06 relaxation in our DFT code (208 atoms): 221 s on 16 vCPUs (AMD EPYC).", "HSE06 single point with a search for lower states in our DFT code, 6 runs (208 to 209 atoms): 30 to 55 s each on one H100.", "HSE06 relaxation in our DFT code, 10 runs (209 to 417 atoms): 16 to 71 s each on one H100.", "HISS single point with a search for lower states in our DFT code, 3 runs (209 atoms): 44 to 45 s each on one H100.", "HISS single point with a search for lower states in our DFT code (208 atoms): 58 s on one H200.", "TASK single point with a search for lower states in our DFT code, 3 runs (209 atoms): 11 to 13 s each on one H100.", "TASK single point with a search for lower states in our DFT code (208 atoms): 91 s on 16 vCPUs (AMD EPYC).", "HSE06 relaxation in our DFT code (416 atoms): 40 s on one H200."]}